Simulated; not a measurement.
{"material": "amorphous Al₄₁B₃₇Mg₂₂ oxide", "family": "silicate glasses and oxynitrides", "design": {"base": "Al", "second": "Mg", "second_percent": 22, "third": "B", "third_percent": 37, "fourth": null, "fourth_percent": 0, "nitrogen": 0}, "nominal_atomic_percent": {"Al": 17.15, "B": 15.48, "Mg": 9.21, "O": 58.16}, "method": "One cell of this glass, which learned potentials quenched from the melt and DFT then relaxed. One cell's values scatter about the glass's. Springs kept the hot anions from pairing. So fast a quench leaves more disorder than a real glass has, and the composition may really crystallise or unmix. VASP then calculated the cells in r²SCAN+rVV10 at one k-point, without spin. A learned potential proposes how the ions follow a strain or a field, and directions in which it slides are pinned. That can leave one cell's modulus a fifth too high. The moduli are Voigt's averages, an upper bound. Neighbours are counted within 1.32 times the cation's usual distance to its three nearest anions, and their means are over the cations. The mean bond length averages each kind of bond's median. The formation energy is from the elements' crystals and molecules, with no correction. The electrons' responses are plain r²SCAN's. The spectrum is of independent electrons on a finer mesh, with the empty bands raised by HSE06's shift. Tauc's line is fitted where α is 30,000 to 200,000 per cm, and no gap is given where it ends well below the cells' lowest transitions. The index is at 633 nm, from ε∞ in a finite field, with that spectrum's dispersion.", "check_against_measurements": {"summary": "Against measurements on dense films and bulk glasses of oxides and oxynitrides, this method's mean error, and its root-mean-square error in a change, were: density 1% low and 5% (45 cases); Young's modulus 18% low and 21% (29 cases); index 1% high and 3% (34 cases); dielectric constant κ 3% low and 37% (76 cases); Tauc gap 13% low and 23% (31 cases, and 1 with no value). Over amorphous materials of all sorts, they were 1% high and 2% for 50 bond lengths, and 1% high and 13% for 53 coordination numbers. No formation energy or thermal conductivity was compared.", "properties": {"density": {"bar": "met", "least_change_taken_as_resolved": "12%"}, "Young's modulus": {"bar": "missed, with an error in a change of 21% (23% among films), against a bar of 11% and 64% for predicting no change", "least_change_taken_as_resolved": "26%"}, "refractive index": {"bar": "missed, with an error in a change of 4.1% among films, against a bar of 3.5% and 19% for predicting no change", "least_change_taken_as_resolved": "7%"}, "dielectric constant κ": {"bar": "missed, with an error in a change of 37% (45% among films), against a bar of 15% and 90% for predicting no change", "least_change_taken_as_resolved": "57%"}, "Tauc gap": {"bar": "missed, with an error in a change of 23%, against a bar of 9% and 39% for predicting no change", "least_change_taken_as_resolved": "26%"}, "mean bond length": {"bar": "missed, with an error in a change of 2.7% among films, against a bar of 2% and 22% for predicting no change", "least_change_taken_as_resolved": "4%"}, "mean coordination number": {"bar": "missed, with an error in a change of 13% (15% among films), against a bar of 10% and 69% for predicting no change", "least_change_taken_as_resolved": "17%"}}}, "atoms_in_the_cell": {"Al": 17, "B": 15, "Mg": 9, "O": 57}, "density_g_per_cm3": 2.69, "youngs_modulus_gpa": 120.946, "mean_coordination": 4.22, "mean_bond_length_angstrom": 1.765, "formation_energy_ev_per_atom": -2.916, "static_dielectric_constant": 6.553, "refractive_index": 1.599, "tauc_gap_ev": 5.935, "bulk_modulus_gpa": 100.151, "shear_modulus_gpa": 46.563, "electronic_dielectric_constant": 2.523, "hse06_gap_between_levels_at_gamma_ev": 5.956, "failures": [], "structure_from_the_learned_potential": {"cubic_cell_side_angstrom": 10.285, "positions_angstrom": {"Al": [[10.137, 0.827, 4.635], [9.709, 8.618, 9.627], [8.086, 1.84, 7.127], [0.859, 0.646, 7.509], [5.658, 0.837, 5.407], [9.983, 5.457, 0.311], [3.817, 7.515, 3.36], [9.121, 5.839, 3.313], [6.853, 8.27, 4.397], [4.219, 8.912, 0.257], [5.834, 0.481, 8.137], [0.905, 8.247, 6.817], [1.666, 5.426, 2.731], [0.864, 0.783, 0.361], [3.786, 9.136, 7.501], [7.348, 0.443, 3.121], [2.873, 6.726, 8.511]], "B": [[8.327, 4.416, 5.366], [3.367, 1.007, 1.824], [5.595, 4.807, 3.5], [5.858, 2.799, 9.681], [0.628, 2.927, 3.01], [9.063, 1.657, 2.036], [4.968, 2.266, 3.529], [0.697, 3.118, 9.044], [8.486, 6.985, 5.66], [5.765, 6.828, 1.686], [4.518, 4.544, 8.499], [1.568, 3.234, 6.73], [7.407, 8.511, 1.191], [8.02, 3.729, 9.316], [1.677, 8.731, 4.259]], "Mg": [[2.667, 2.747, 4.463], [5.769, 3.604, 6.095], [7.564, 3.815, 2.021], [7.912, 0.903, 10.055], [9.891, 5.69, 7.837], [5.388, 6.569, 6.217], [8.385, 9.286, 6.742], [1.861, 5.957, 5.376], [1.678, 7.949, 1.112]], "O": [[1.704, 3.707, 2.766], [0.525, 3.865, 10.111], [0.82, 2.149, 4.125], [8.232, 4.461, 4.015], [1.97, 7.908, 5.309], [8.291, 7.174, 4.156], [1.394, 6.64, 7.474], [0.885, 1.673, 9.049], [5.294, 4.909, 7.442], [3.45, 5.19, 8.983], [7.201, 7.555, 6.143], [9.931, 6.919, 9.516], [4.788, 9.534, 8.986], [6.031, 1.459, 9.67], [4.114, 10.239, 1.373], [3.771, 1.906, 2.817], [7.202, 9.961, 4.941], [6.78, 7.318, 0.897], [5.603, 3.51, 2.985], [9.55, 1.148, 0.821], [9.537, 0.949, 6.334], [8.181, 9.11, 0.239], [1.79, 1.898, 6.599], [8.388, 2.538, 8.73], [8.82, 5.414, 1.655], [7.614, 1.769, 1.85], [4.58, 2.411, 4.965], [2.091, 9.596, 7.348], [8.67, 4.867, 9.191], [3.107, 5.943, 3.596], [5.147, 7.885, 4.407], [7.138, 9.067, 2.447], [1.137, 6.134, 1.258], [5.574, 5.111, 4.794], [2.335, 8.511, 3.04], [9.086, 0.727, 3.254], [2.117, 4.098, 5.854], [6.283, 1.799, 6.831], [4.594, 7.578, 1.67], [0.451, 5.855, 3.938], [9.567, 7.763, 6.179], [10.085, 9.361, 8.026], [7.988, 3.315, 6.058], [6.88, 3.657, 10.184], [2.955, 7.879, 9.881], [8.722, 5.569, 6.081], [9.726, 2.906, 2.343], [2.121, 1.243, 1.38], [3.973, 7.428, 7.3], [5.842, 1.131, 3.641], [0.706, 9.343, 0.281], [0.822, 9.717, 4.547], [5.939, 5.724, 2.457], [0.728, 3.723, 7.763], [7.585, 0.152, 8.06], [4.871, 10.134, 6.603], [4.761, 3.3, 9.102]]}}, "structure_relaxed_by_dft": {"cubic_cell_side_angstrom": 10.264, "positions_angstrom": {"Al": [[10.12, 0.843, 4.634], [9.688, 8.606, 9.583], [8.076, 1.831, 7.127], [0.862, 0.643, 7.486], [5.656, 0.832, 5.402], [9.935, 5.455, 0.303], [3.818, 7.505, 3.335], [9.104, 5.816, 3.298], [6.84, 8.247, 4.386], [4.216, 8.878, 0.26], [5.827, 0.465, 8.127], [0.903, 8.234, 6.787], [1.677, 5.417, 2.71], [0.874, 0.789, 0.345], [3.785, 9.102, 7.485], [7.337, 0.43, 3.11], [2.838, 6.703, 8.491]], "B": [[8.316, 4.402, 5.365], [3.372, 1.003, 1.815], [5.589, 4.804, 3.513], [5.82, 2.778, 9.692], [0.618, 2.944, 3.002], [9.045, 1.66, 2.029], [4.963, 2.263, 3.525], [0.684, 3.12, 9.018], [8.481, 6.97, 5.642], [5.765, 6.803, 1.673], [4.471, 4.518, 8.51], [1.588, 3.236, 6.714], [7.406, 8.481, 1.182], [7.976, 3.734, 9.303], [1.686, 8.729, 4.242]], "Mg": [[2.663, 2.739, 4.448], [5.74, 3.591, 6.113], [7.53, 3.803, 2.016], [7.896, 0.91, 10.051], [9.873, 5.66, 7.823], [5.387, 6.544, 6.235], [8.353, 9.257, 6.72], [1.87, 5.943, 5.362], [1.658, 7.937, 1.094]], "O": [[1.708, 3.702, 2.738], [0.5, 3.872, 10.081], [0.8, 2.184, 4.135], [8.212, 4.444, 4.012], [1.969, 7.89, 5.283], [8.266, 7.146, 4.132], [1.375, 6.623, 7.44], [0.874, 1.676, 9.018], [5.278, 4.887, 7.468], [3.385, 5.159, 8.961], [7.189, 7.534, 6.132], [9.913, 6.908, 9.481], [4.79, 9.493, 8.968], [6.014, 1.44, 9.659], [4.118, 10.206, 1.373], [3.762, 1.899, 2.821], [7.201, 9.936, 4.936], [6.774, 7.294, 0.876], [5.597, 3.505, 2.989], [9.544, 1.144, 0.823], [9.529, 0.97, 6.331], [8.172, 9.094, 0.23], [1.808, 1.896, 6.59], [8.357, 2.539, 8.728], [8.779, 5.393, 1.647], [7.588, 1.757, 1.833], [4.571, 2.404, 4.968], [2.096, 9.574, 7.327], [8.621, 4.878, 9.166], [3.112, 5.935, 3.577], [5.134, 7.88, 4.391], [7.137, 9.03, 2.445], [1.102, 6.134, 1.259], [5.578, 5.099, 4.814], [2.338, 8.506, 3.015], [9.067, 0.734, 3.255], [2.155, 4.099, 5.843], [6.269, 1.791, 6.831], [4.592, 7.553, 1.648], [0.455, 5.82, 3.925], [9.552, 7.778, 6.129], [10.065, 9.348, 7.988], [7.972, 3.307, 6.068], [6.842, 3.652, 10.183], [2.945, 7.856, 9.854], [8.728, 5.559, 6.071], [9.688, 2.92, 2.337], [2.132, 1.246, 1.354], [3.955, 7.393, 7.285], [5.844, 1.13, 3.641], [0.705, 9.331, 0.253], [0.854, 9.735, 4.541], [5.939, 5.717, 2.469], [0.724, 3.728, 7.733], [7.582, 0.148, 8.049], [4.868, 10.1, 6.589], [4.713, 3.28, 9.131]]}}, "run_times": ["melt and quench on the learned potential PET-MAD-S 1.6 (with VASP's single points, to correct its pressure), 6 runs (98 atoms): 2,607 to 5,682 s each on 4 vCPUs (AMD EPYC, Intel Xeon).", "r²SCAN+rVV10 relaxation in VASP, 6 runs (98 atoms): 142 to 637 s each on 16 vCPUs (AMD EPYC, Intel Xeon).", "r²SCAN response to a field in VASP, 4 runs (98 atoms): 345 to 731 s each on 16 vCPUs (AMD EPYC, Intel Xeon).", "r²SCAN+rVV10 force constants in VASP, 4 runs (98 atoms): 357 to 409 s each on 16 vCPUs (AMD EPYC, Intel Xeon).", "r²SCAN+rVV10 elastic constants in VASP, 5 runs (98 atoms): 498 to 904 s each on 16 vCPUs (AMD EPYC, Intel Xeon).", "HSE06 levels in VASP, 4 runs (98 atoms): 83 to 136 s each on 16 vCPUs (AMD EPYC, Intel Xeon).", "r²SCAN optical spectrum in VASP, 4 runs (98 atoms): 215 to 431 s each on 16 vCPUs (AMD EPYC).", "r²SCAN+rVV10 elastic constants in VASP, with no result: 383 s on 16 vCPUs (AMD EPYC)."]}